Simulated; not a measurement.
{"formula": "Cs2Ag2TiS4", "space_group": "P4_2/mcm", "property": "relaxed structure and ground state", "method": {"name": "r²SCAN", "program": "dft", "in_general": "The crystal is relaxed with density functional theory in a plane-wave PAW code, using r²SCAN, a meta-GGA functional, with spin. DFT starts from a learned potential's guess (PET-MAD or PET-OMat) where that lies near the starting structure, and from the starting structure too where the guess goes far. A few collinear magnetic orders are tried wherever a moment survives, and the relaxation keeps the starting symmetry unless such an order lowers it. All this is at 0 K, for perfectly ordered crystals, without zero-point energy, spin–orbit coupling, a Hubbard U or long-range dispersion forces."}, "values": {"volume_Å3_per_atom": 28.13, "density_g_per_cm3": 4.31, "formation_energy_eV_per_atom": -1.193, "cohesive_energy_eV_per_atom": 3.82, "band_gap_eV": 1.81, "least_direct_gap_eV": 2.11, "magnetic_order": "none"}, "structure": {"cell": {"a": 6.058, "c": 13.796}, "sites": [["Cs", "4i", 0.2692, 0.2692, 0], ["Ag", "4e", 0, 0.5, 0.25], ["Ti", "2b", 0, 0, 0.25], ["S", "8o", 0.2143, 0.2143, 0.3496]], "relaxed_in": "r²SCAN", "starting_structure": "a measured one from the Crystallography Open Database", "before_relaxation": {"space_group": "P4_2/mcm", "cell": {"a": 6.024, "c": 13.566}, "sites": [["Cs", "4i", 0.2714, 0.2714, 0], ["Ag", "4e", 0, 0.5, 0.25], ["Ti", "2b", 0, 0, 0.25], ["S", "8o", 0.2148, 0.2148, 0.3519]]}}, "measured": ["Measured at 153 K: a = 6.024 Å and c = 13.566 Å (Huang and Ibers, Inorganic Chemistry, 2001; COD 4319682). The relaxed volume is 2.9% larger. In the measured cell, the relaxed fractional coordinates put every atom within 0.04 Å of its measured place."], "notes_on_the_results": {"notes": ["Relaxed Cs₂Ag₂TiS₄: space group P4_2/mcm, 18 atoms in the primitive cell, 28.13 Å³ per atom, 4.31 g/cm³", "Neighbours: Cs has 8 S (4 at 3.60 and 4 at 3.77 Å) [CsS₈ cube]. Ag has 4 S at 2.56 Å and 2 Ti at 3.03 Å [AgS₄ tetrahedron, angles 95 to 119°]. Ti has 4 S at 2.29 Å and 4 Ag at 3.03 Å [TiS₄ tetrahedron]. S has 1 Ti at 2.29 Å, 2 Ag at 2.56 Å and 4 Cs (2 at 3.60 and 2 at 3.77 Å). The shortest Cs–Cs distance is 3.95 Å.", "Formation energy: −1.193 eV per atom, from bcc Cs (space group Im-3m), fcc Ag (space group Fm-3m), ω-Ti (space group P6/mmm, lower in r²SCAN than its usual form) and orthorhombic S₈ (space group Fddd).", "Magnetism: no moments survive from a start with parallel spins.", "Band gap (r²SCAN): 1.81 eV, indirect, from M to Γ. The least direct gap is 2.11 eV, at M."]}, "run_times": {"this_calculation": ["r²SCAN single point, 2 runs (18 atoms): 12 s (72 k-points) and 14 s (18 k-points, spin-polarised) on 4 vCPUs (AMD EPYC).", "r²SCAN relaxation (18 atoms, 18 k-points, 4 steps): 10 s on 4 vCPUs (AMD EPYC).", "r²SCAN single point with band energies (18 atoms, 18 k-points, bands at 30 k-points): 11 s on 16 vCPUs (Intel Xeon).", "r²SCAN single point with band energies (18 atoms, 18 k-points, bands at 11 k-points): 8 s on 4 vCPUs (AMD EPYC).", "Together these used 5.9 vCPU-minutes."]}}